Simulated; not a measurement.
{"material": "rutile TiO₂ with 2 Sc for Ti and 1 O vacancy in 8 formula units, in the lowest arrangement found, as a (110) film at 0% biaxial strain", "wanted": "its permittivity, soft modes and gap, as a capacitor's dielectric", "series": ["rutile TiO₂ with 2 M for Ti and 1 O vacancy in 8 formula units, in the lowest arrangement found, as a (110) film at 0% biaxial strain: M changes", "rutile TiO₂ with 2 Sc for Ti and 1 O vacancy in 8 formula units, in the lowest arrangement found, as a (110) film under biaxial strain: the strain changes", "rutile TiO₂ with 2 Sc for Ti and 1 O vacancy in 8 formula units, in the lowest arrangement found, as a (hkl) film at 0% biaxial strain: the film's plane changes"], "method": "Plane-wave PAW DFT in VASP 6.6.1 (a patched build, r10), at 0 K and without spin, in a neutral periodic cell, Ti₆Sc₂O₁₅. It has a cutoff of 600 eV, mostly the GW potentials, a correction for Pulay stress, and 16 k-points, moved a quarter of a step off Γ. The learned potential PET-MAD relaxed all 16 distinct arrangements of the added and missing atoms, and the film keeps the stress-free cell's. It then searched for distortions from 33 shaken starts, and PBEsol relaxed its lowest minimum. The arrangements had two searches, of which the second and longer favoured symmetric ones, and replaced the first only if PBEsol put it 3 meV per formula unit lower. As the cell repeats, its added Sc atoms form endless sheets of sites under 4.7 Å apart. Each functional relaxed the atoms and the lattice itself, and went on downhill wherever a vibration at Γ was unstable, alone or with a strain, whose stiffness was taken from the learned potential. So only distortions with this cell's period were tried. The film is a bulk cell with no surfaces, which can stretch and shear out of its plane. Its strain is counted from the stress-free cell's lattice in the same functional, with the shear that its dopants' order gives it, and is positive in tension. Force constants are by central differences: along all 66 directions in PBEsol, and along the soft and polar ones (11 in r²SCAN+rVV10 and 13 in the LDA) in the others, with PBEsol's between the rest. Optical permittivities and Born charges are by perturbation theory, which VASP doesn't have for meta-GGAs. So each permittivity that is labelled r²SCAN+rVV10 has that functional's structure and forces, but PBEsol's optical part and Born charges on that structure. For fields of 1 MV/cm, the atoms are relaxed at fixed strain under the field's forces on their zero-field Born charges, with the symmetry that the field leaves. Gaps are on a finer mesh through Γ. A hybrid's is for the r²SCAN+rVV10 structure, as PBEsol's gap there plus the hybrid's change from it on a coarse mesh. The dielectric-dependent hybrid is PBE0 with its share of exact exchange set to 1 over PBEsol's mean optical permittivity there.", "definitions": "Permittivities are relative and at fixed strain, for one domain with classical ions at 0 K, and have no part from moving walls, hopping defects or carriers. a, b and c are the conventional axes of the ideal rutile structure, as this cell deforms them. Where it shears them, values along a, b and c are along the three perpendicular directions that lie nearest to them. A mean is a third of the trace. A numerical range is for every force constant being 0.1 eV/Å² stiffer or softer, and a permittivity is given as over a value where a direction that carries a dipole is too flat to resolve. The permittivity between two fields is the change in electric displacement over the change in field, each applied to the relaxed cell. An axis's soft mode is the lowest transverse vibration that gives at least a tenth of the ions' permittivity along it, or else the one that gives most. Where several give about a tenth, a slight change in the forces can change which that is. Even with no strain, a film's plane can split equal vibrations, and so their share. A negative frequency is an imaginary one. A polar distortion is one that allows a polarisation which the ions on their ideal sites wouldn't, and may be only a dopant's off-centring. Shifts are from the nearest ideal sites, less the anions' mean shift. Their polarisation has no part from the electrons, and includes that of the atoms that move around a dopant or vacancy, which isn't ferroelectricity. Space groups hold within 0.012 Å, and coordinations are Hoppe's effective ones. A cell's framework is the bonds of the cations on Ti's sites, up to 1.3 times each one's mean length. The cell counts as its phase while it keeps most of the ideal framework's bonds, gains few others, and keeps roughly its shape, so it may be tilted, distorted, or rebuilt around a dopant.", "known_errors": ["Against measurements, where the first method is judged by marks that were set beforehand. In these checks alone, a cell with any polar distortion counts as having a 1/ε of 0, since none of the measured crystals is ferroelectric.", "1/ε of rutile, anatase, SnO₂ and GeO₂ at room temperature, in r²SCAN+rVV10, PBEsol and the LDA: 7 values are off by a mean 27%, 31% and 21%, or with signs −23%, −31% and −19% (mark 20%). That misses.", "1/ε of rutile, titanates and BaZrO₃ under 50 K, in r²SCAN+rVV10, PBEsol and the LDA: 6 values are off by a mean 32%, 49% and 31%, or with signs −27%, −49% and −2.7% (mark 20%). That misses.", "1/ε between undoped oxides or their axes, in r²SCAN+rVV10, PBEsol and the LDA: 20 changes are off by 23%, 24% and 26% of their mean size (mark 50%); the sign is right in 20, 20 and 20 of 20 (mark 80%). That passes. Scored again afterwards, with each polar cell's own permittivity: 20 changes are off by 24%, 26% and 26% of their mean size; the sign is right in 20, 19 and 20 of 20.", "1/ε with doping or alloying, in rutile, perovskites and MgO, where Al in rutile has only a sign, in r²SCAN+rVV10, PBEsol and the LDA: 7 changes are off by 132%, 122% and 136% of their mean size (mark 50%); the sign is right in 8, 5 and 7 of 10 (mark 80%). That misses. Scored again afterwards, with each polar cell's own permittivity: 7 changes are off by 62%, 72% and 63% of their mean size; the sign is right in 8, 6 and 7 of 10.", "Anatase's soft mode under strain, with no measurement on strained rutile, in r²SCAN+rVV10, PBEsol and the LDA: 3 changes are off by 113%, 121% and 62% of their mean size (mark 50%); the sign is right in 3, 3 and 3 of 3 (mark 100%). That misses.", "SrTiO₃'s permittivity between ±1 MV/cm at room temperature, from a fit that is probably extrapolated, and which of two directions in rutile a field lowers more, in r²SCAN+rVV10, PBEsol and the LDA: 1 value is off by 39%, 54% and 17%, or with signs 39%, 54% and 17% (mark 30%); the sign is right in 1, 1 and 1 of 1 (mark 100%). That misses.", "Undoped oxides' soft modes at room temperature, in r²SCAN+rVV10, PBEsol and the LDA: 11 values are off by a mean 17%, 27% and 15%, or with signs −14%, −27% and −9% (mark 15%). That misses.", "Lattice constants from rutile to RuO₂, IrO₂ and SnO₂, in r²SCAN+rVV10, PBEsol and the LDA: 6 changes are off by 10%, 17% and 16% of their mean size (mark 20%); the sign is right in 6, 6 and 6 of 6 (mark 100%). That passes.", "Undoped oxides' lattice constants at room temperature, in r²SCAN+rVV10, PBEsol and the LDA: 12 values are off by a mean 0.2%, 0.3% and 1.2%, or with signs −0.2%, −0.3% and −1.2% (mark 0.5%). That passes.", "Undoped oxides' optical permittivity, which for the first method is PBEsol's on its structure, in r²SCAN+rVV10, PBEsol and the LDA: 7 values are off by a mean 15%, 16% and 15%, or with signs 15%, 16% and 15% (mark 10%). That misses.", "Undoped oxides' gaps, mostly optical ones, in HSE06, the dielectric-dependent hybrid, r²SCAN+rVV10, PBEsol and the LDA: 18 values are off by a mean 8%, 6%, 29%, 42% and 40%, or with signs −2.6%, 3.0%, −29%, −42% and −40% (mark 10%); 11 changes are off by 38%, 20%, 38%, 48% and 43% of their mean size (mark 50%); the sign is right in 10, 11, 10, 9 and 10 of 11 (mark 80%). That passes.", "Undoped rutile TiO₂ is much too soft here. Its permittivity in r²SCAN+rVV10 is about 270 along a and 440 along c, against a measured 90 and 167 at room temperature, and 115 and 251 at 4 K (Samara and Peercy). So it probably turns polar too readily with strain or dopants. In PBEsol even the stress-free crystal distorts, by its vibration at (½, ½, ¼), which the real one doesn't.", "A ferroelectric cell's permittivity is that of one frozen domain. So a dopant or strain that makes it more polar can lower it here, and yet raise it at room temperature, by bringing the Curie point nearer. No such permittivity has a check against measurements.", "A finer k-mesh moved a soft mode's force constant by up to 0.1 eV/Å² in rutile, anatase and SrTiO₃, which is about 3% of a permittivity of 100, and 30% of one of 1,000. Equivalent axes can differ by as much. Four cases were repeated whole on finer meshes, which moved their gaps by under 1%.", "In the first 63 repeats in Quantum ESPRESSO, with other potentials, PBEsol's 1/ε differed by a median 3%. Soft crystals differed more: KTaO₃'s permittivity was about 330 here and 2,500 there, and BaO's 109 and 75.", "A doped cell is one arrangement, and not an average over them. So the arrangement, and the cell's shape, can decide the sign of a change, and of a trend with the share.", "The learned potential slightly favours polar forms. Of the first 135 cells that were searched again from another seed, two ended lower, by 1 and 4 meV per formula unit. "], "static_permittivity_normal_to_the_film": {"r²SCAN+rVV10": 19.1, "PBEsol": 19.2, "LDA": 20.9}, "static_permittivity_along_a_b_c": {"r²SCAN+rVV10": [37.4, 37.4, 39.3], "PBEsol": [39.3, 39.3, 41.3], "LDA": [36.9, 36.9, 39.0]}, "mean_static_permittivity": {"r²SCAN+rVV10": 38.0, "PBEsol": 40.0, "LDA": 37.6}, "principal_static_permittivities": {"r²SCAN+rVV10": [19.1, 39.3, 55.7], "PBEsol": [19.2, 41.3, 59.4], "LDA": [20.9, 39.0, 53.0]}, "optical_permittivity_along_a_b_c": {"PBEsol on the r²SCAN+rVV10 structure": [5.77, 5.77, 6.44], "PBEsol": [5.72, 5.72, 6.42], "LDA": [5.84, 5.84, 6.52]}, "normal to the film": {"static_permittivity's_numerical_range": {"r²SCAN+rVV10": [18.9, 19.3], "PBEsol": [19.0, 19.4], "LDA": [20.7, 21.2]}, "permittivity_between_fields_of_±1_MV_per_cm": {"r²SCAN+rVV10": 19.1, "PBEsol": 19.2, "LDA": 20.9}, "polarisation_gained_in_each_field_uC_per_cm2": {"r²SCAN+rVV10": [1.57, 1.63], "PBEsol": [1.58, 1.64], "LDA": [1.71, 1.82]}, "energy_stored_in_each_field_J_per_cm3": {"r²SCAN+rVV10": [0.78, 0.82], "PBEsol": [0.78, 0.82], "LDA": [0.84, 0.92]}}, "soft_mode_along_a_b_c_per_cm": {"r²SCAN+rVV10": [223, 223, 268], "PBEsol": [216, 216, 259], "LDA": [225, 225, 275]}, "its_share_of_the_ions'_permittivity": {"r²SCAN+rVV10": [0.51, 0.51, 0.42], "PBEsol": [0.49, 0.49, 0.31], "LDA": [0.39, 0.39, 0.5]}, "the_cell's_lowest_and_highest_optical_vibration_per_cm": {"PBEsol": [110, 815]}, "gap_eV": {"r²SCAN+rVV10": 2.69, "PBEsol": 2.32, "LDA": 2.26, "HSE06": 3.93, "dielectric-dependent hybrid": 3.88}, "dielectric-dependent_hybrid's_share_of_exact_exchange": 0.167, "space_group": {"r²SCAN+rVV10": "Imm2, whose arrangement is itself polar", "PBEsol": "Imm2, whose arrangement is itself polar", "LDA": "Imm2, whose arrangement is itself polar"}, "a_b_c_A": {"r²SCAN+rVV10": [4.64, 4.64, 3.057], "PBEsol": [4.65, 4.65, 3.045], "LDA": [4.598, 4.598, 3.025]}, "angles_deg": {"r²SCAN+rVV10": [90.0, 90.0, 86.5], "PBEsol": [90.0, 90.0, 86.2], "LDA": [90.0, 90.0, 86.7]}, "volume_per_formula_unit_A3": {"r²SCAN+rVV10": 32.84, "PBEsol": 32.85, "LDA": 31.92}, "mean_polar_shift_of_Ti_along_a_b_c_A": {"r²SCAN+rVV10": [0.054, 0.054, 0.0], "PBEsol": [0.057, 0.057, 0.0], "LDA": [0.048, 0.048, 0.0]}, "polarisation_of_the_ions'_shifts_by_formal_charges_uC_per_cm2": {"r²SCAN+rVV10": 7.6, "PBEsol": 8.0, "LDA": 6.5}, "as_a_film": {"normal_along_a_b_c": [0.71, 0.71, 0.0], "mean_stress_in_the_plane_GPa": {"r²SCAN+rVV10": 0.0, "PBEsol": 0.0, "LDA": 0.0}, "energy_over_the_stress-free_cell_meV_per_formula_unit": {"r²SCAN+rVV10": 0.0, "PBEsol": 0.0, "LDA": 0.0}}, "what_explains_them_in_r²SCAN+rVV10": {"by_element": {"Ti": {"mean_bond_A": 1.913, "shortest_bond_A": 1.762, "coordination": 5.2, "largest_shift_A": 0.41, "mean_PBEsol_born_charge_along_a_b_c_e": [5.36, 5.36, 6.15]}, "Sc": {"mean_bond_A": 2.101, "shortest_bond_A": 2.078, "coordination": 6.0, "largest_shift_A": 0.1, "mean_PBEsol_born_charge_along_a_b_c_e": [4.18, 4.18, 4.96]}, "O": {"largest_shift_A": 0.16, "mean_PBEsol_born_charge_along_a_b_c_e": [-2.7, -2.7, -3.12]}}, "framework's_bonds": {"ideal": 45, "lost": 0, "new": 0}, "cations_on_the_sites_beside_each_anion_vacancy": ["Ti Ti Ti"], "valence_edge": {"over_the_mean_potential_at_the_oxygen_cores_eV": 122.56, "elements'_shares": {"O": 0.99}}, "conduction_edge": {"over_the_mean_potential_at_the_oxygen_cores_eV": 125.24, "elements'_shares": {"Ti": 0.9, "O": 0.08}}}, "changes": {"from": "rutile TiO₂ with 2 Sc for Ti and 1 O vacancy in 8 formula units, in the lowest arrangement found, stress-free", "1000 over the mean static permittivity": {"r²SCAN+rVV10": 0.0, "PBEsol": 0.0, "LDA": 0.0, "methods_agree_on_the_sign": "too close to tell"}, "the gap, in eV": {"r²SCAN+rVV10": 0.0, "PBEsol": 0.0, "LDA": 0.0, "HSE06": 0.0, "dielectric-dependent hybrid": 0.0, "methods_agree_on_the_sign": "too close to tell"}}, "r²SCAN+rVV10_structure": {"cell_A": [[4.781, 4.781, 0.0], [4.495, -4.495, 0.0], [-4.638, -0.143, -6.113]], "fractional_positions": {"Ti": "0.3671 0.8959 0.7917; 0.0754 0.6041 0.2083; 0.8797 0.3673 0.7346; 0.2818 0.2500 0.5000; 0.6451 0.1327 0.2654; 0.8089 0.7500 0.5000", "Sc": "0.9831 0.9995 0.9990; 0.4841 0.5005 0.0010", "O": "0.3719 0.1587 0.7320; 0.3719 0.5733 0.7320; 0.0769 0.7500 0.5000; 0.1399 0.3413 0.2680; 0.1399 0.9267 0.2680; 0.1708 0.4955 0.9910; 0.8579 0.0601 0.7275; 0.8579 0.6674 0.7275; 0.5563 0.2500 0.5000; 0.9424 0.2500 0.5000; 0.6305 0.4399 0.2725; 0.3066 0.0052 0.0104; 0.6798 0.0045 0.0090; 0.6305 0.8326 0.2725; 0.7963 0.4948 0.9896"}}, "notes_on_the_results": {"doubts": ["The dopants have one of several orientations to the film, the same at every strain. In the stress-free cell, PBEsol's permittivity is 19.2 normal to this plane, and 19.2 to 59.4 over the planes that are equivalent without dopants or distortions."]}, "run_times": ["a search with the learned potential PET-MAD, 2 runs (23 atoms): 55 to 118 s each on 16 vCPUs (AMD EPYC, Intel Xeon).", "a search with the learned potential PET-MAD (23 atoms): 119 s on 32 vCPUs (AMD EPYC).", "PBEsol relaxation in VASP, 4 runs (23 atoms): 148 to 350 s each on 16 vCPUs (AMD EPYC, Intel Xeon).", "PBEsol forces on displaced atoms in VASP, 8 runs (23 atoms): 800 to 1,192 s each on 16 vCPUs (AMD EPYC, Intel Xeon).", "r²SCAN+rVV10 relaxation in VASP, 2 runs (23 atoms): 896 to 970 s each on 16 vCPUs (Intel Xeon).", "PBEsol permittivity and Born charges by perturbation theory in VASP, 3 runs (23 atoms): 1,288 to 1,629 s each on 16 vCPUs (AMD EPYC).", "r²SCAN+rVV10 forces on displaced atoms in VASP, 8 runs (23 atoms): 708 to 1,170 s each on 16 vCPUs (AMD EPYC, Intel Xeon).", "r²SCAN+rVV10 relaxation under constant forces in VASP, 2 runs (23 atoms): 941 to 1,156 s each on 16 vCPUs (AMD EPYC, Intel Xeon).", "r²SCAN+rVV10 levels on a fine mesh in VASP (23 atoms): 398 s on 16 vCPUs (Intel Xeon).", "PBEsol relaxation under constant forces in VASP, 2 runs (23 atoms): 271 to 334 s each on 16 vCPUs (AMD EPYC).", "PBEsol levels on a fine mesh in VASP, 3 runs (23 atoms): 225 to 355 s each on 16 vCPUs (AMD EPYC, Intel Xeon).", "LDA relaxation in VASP, 2 runs (23 atoms): 308 to 331 s each on 16 vCPUs (AMD EPYC).", "LDA forces on displaced atoms in VASP, 4 runs (23 atoms): 285 to 974 s each on 16 vCPUs (AMD EPYC, Intel Xeon).", "LDA permittivity and Born charges by perturbation theory in VASP (23 atoms): 833 s on 16 vCPUs (AMD EPYC).", "LDA relaxation under constant forces in VASP, 2 runs (23 atoms): 176 to 284 s each on 16 vCPUs (AMD EPYC).", "LDA levels on a fine mesh in VASP (23 atoms): 168 s on 16 vCPUs (Intel Xeon).", "HSE06 single point in VASP, 2 runs (23 atoms): 594 to 727 s each on 32 vCPUs (AMD EPYC).", "dielectric-dependent hybrid single point in VASP (23 atoms): 628 s on 32 vCPUs (AMD EPYC)."]}